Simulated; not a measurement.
{"formula": "NaSrP3O9", "space_group": "P-1", "property": "large polarons", "method": {"name": "r²SCAN, by Fröhlich's model and Feynman's solution of it, from the band masses, the Born charges and the vibrations at Γ", "program": "dft", "known_error": "In our tests on six simple semiconductors and halides, the electrons' coupling lay within 20% of the value that follows from measurements in five (listed by Devreese, arXiv:cond-mat/0004497) and was half of it in CuCl (whose measured phonon we took from memory), and holes, edges of d or f bands and compounds of Pb, Bi or Po weren't tested."}, "notes": ["Masses are in electron masses, at the polar phonons' energy from each band edge, and α is the Fröhlich coupling. The model leaves out short-range forces, which can trap a carrier whatever its α.", "Here k is in the reciprocal vectors of the cell that is given.", "The remaining notes are on the crystal's structure and ground state.", "The gap in r²SCAN is typically 20 to 30% too narrow, by our tests."], "values": {"electron_frohlich_coupling": 2.74, "electron_polaron_binding_meV": 170, "electron_polaron_mass_m_e": 0.92, "hole_frohlich_coupling": 9.61, "hole_polaron_binding_meV": null, "hole_polaron_mass_m_e": null, "mean_longitudinal_polar_phonon_meV": 60}, "structure": {"cell": {"a": 6.826, "b": 7.158, "c": 7.733, "alpha": 83.95, "beta": 80.48, "gamma": 82.96}, "sites": [["Na", "2i", 0.0354, 0.1299, 0.1555], ["Sr", "2i", 0.4888, 0.769, 0.857], ["P", "2i", 0.1032, 0.6186, 0.2232], ["P", "2i", 0.2975, 0.8356, 0.4442], ["P", "2i", 0.3342, 0.2886, 0.7715], ["O", "2i", 0.1315, 0.3539, 0.6992], ["O", "2i", 0.147, 0.7642, 0.0726], ["O", "2i", 0.1615, 0.4152, 0.2], ["O", "2i", 0.1894, 0.6683, 0.3918], ["O", "2i", 0.2462, 0.8437, 0.6377], ["O", "2i", 0.2699, 0.0087, 0.3228], ["O", "2i", 0.3196, 0.1148, 0.8983], ["O", "2i", 0.416, 0.4436, 0.8423], ["O", "2i", 0.4683, 0.2444, 0.5868]], "relaxed_in": "r²SCAN", "starting_structure": "a calculated one from the Materials Project"}, "ground_state": {"method": "r²SCAN", "program": "dft", "energy_above_hull_meV_per_atom": 0, "magnetic_order": "none"}, "notes_on_the_results": {"notes": ["ε∞ is 2.45 and ε₀ is 5.84, and 1/ε∞ − 1/ε₀, as a mean over directions, is 0.236. The longitudinal polar modes that screen most lie between 21 and 159 meV. One mean stands for them only roughly.", "Electrons, at Γ: the conductivity mass is 0.52, and α uses ⟨√m⟩² = 0.52. Summed over the polar modes, α is 2.74, and with a mean phonon of 60 meV the length √(ħ/2mω) is 11.1 Å. The polaron is bound by 170 meV, and its mass is 0.92.", "Holes, at a point near k = (0.11, −0.1, 0.35): the conductivity mass is 7.3, and α uses ⟨√m⟩² = 6.4. Summed over the polar modes, α is 9.61, and with a mean phonon of 60 meV the length √(ħ/2mω) is 3.1 Å. The polaron is bound by 767 meV, and its mass is 810. With the band's anisotropy, the coupling adds to the polaron's mass, to first order, as α = 11.08 would in a round band. By direction and band, the masses run from about 3.1 to 14 or more, so one mass stands for them only roughly. The polaron's binding and mass count as no value, since so strongly coupled a carrier may well trap itself and hop, which a large polaron's model doesn't describe. At Γ the valence bands are within 0.05 eV of this edge, so these carriers' values are rough.", "Each band within 0.12 eV of an edge is calculated out to 0.4 Å⁻¹ from it, and interpolated smoothly between the calculated directions. The conductivity mass is from the carriers' mean squared speed in those bands, by Boltzmann's weights. Their kT is set to two fifths of the phonons' energy, so that a parabolic band's current would be carried at that energy.", "For the coupling and the range of masses, a band is taken as a parabola in each direction, which understates α and the polaron's mass where it flattens further out. Where it doesn't reach the phonons' energy, the parabola is fitted where it comes nearest to that, and is rough. In the coupling, a split-off band counts by its Boltzmann factor at 300 K, or is left out if it's over 0.04 eV away and flat in some direction. A polaron's mass is the conductivity mass times the factor that Feynman's whole solution gives for the ellipsoid that best fits its band."]}, "run_times": {"this_property": ["r²SCAN DFPT Γ-point phonons, permittivity and Born charges with their ground state (28 atoms, 36 k-points, further k-points of its own for the field's response): 2.7 min on 16 vCPUs (Intel Xeon).", "r²SCAN single point with band energies, 3 runs (28 atoms, 36 k-points): from 5 s (bands at 1 k-point) to 54 s (bands at 393 k-points) on 16 vCPUs, summing to 88 s.", "Together these used 66 vCPU-minutes."]}}